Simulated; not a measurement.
{"formula": "Cs2K2HgBi2", "space_group": "R-3m", "property": "band gap", "method": {"name": "HSE06, without phonons or spin–orbit coupling, but for the values that name the coupling", "program": "dft", "known_error": "In our tests on 56 compounds of Tl, Pb or Bi, HSE06 without spin–orbit coupling missed the measured gap by 0.5 eV on average, and was usually too wide."}, "notes": ["The change that spin–orbit coupling makes to the gap is from HSE06 made self-consistent with it.", "The gap with the coupling is the one to compare with measurement.", "In our tests on 16 gaps under 4 eV, HSE06 with the coupling was 0.2 eV narrower than measured on average, and it can be 1 eV narrower in an ionic crystal.", "Coordinates of k are in the reciprocal axes of the conventional cell.", "The remaining notes are on the crystal's structure and ground state.", "The ground state's two gaps alone don't show whether spin–orbit coupling has inverted the bands."], "caution": "Some of these results are doubtful; see the notes after them.", "structure": {"cell": {"a": 6.173, "c": 32.476}, "sites": [["Cs", "6c", 0, 0, 0.2039], ["K", "6c", 0, 0, 0.3791], ["Hg", "3a", 0, 0, 0], ["Bi", "6c", 0, 0, 0.0841]], "relaxed_in": "r²SCAN+rVV10", "starting_structure": "a calculated one from the Open Quantum Materials Database"}, "values": {"band_gap_eV": 0.91, "gap_type": "indirect", "valence_top_at": "zone-boundary point k = (0.5, 0, 0.5)", "conduction_bottom_at": "Γ", "least_direct_gap_eV": 1.02, "least_direct_gap_at": "Γ", "band_gap_with_spin_orbit_eV": 0.51, "gap_type_with_spin_orbit": "direct, or nearly so", "least_direct_gap_with_spin_orbit_eV": 0.51}, "ground_state": {"method": "r²SCAN+rVV10", "program": "dft", "energy_above_hull_meV_per_atom": 25, "band_gap_eV": 0.66, "band_gap_with_spin_orbit_eV": 0.33, "magnetic_order": "none"}, "notes_on_the_results": {"notes": ["In so narrow a gap the coupling may have inverted the bands, which this calculation doesn't check."]}, "run_times": {"this_property": ["HSE06 single point with band energies, 3 runs (7 atoms): from 15 s (49 k-points, bands at 3 k-points) to 20 s (25 k-points, bands at 3 k-points) on 16 vCPUs, summing to 51 s.", "HSE06+SOC single point with band energies (7 atoms, 36 k-points, bands at 1 k-point): 93 s on 32 vCPUs (Intel Xeon).", "Together these used 63 vCPU-minutes."]}}